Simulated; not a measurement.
{"formula": "ScCu2In", "space_group": "Fm-3m", "property": "Bader charges", "method": {"name": "r²SCAN, with Bader's analysis of the density", "program": "our DFT code", "known_error": "In our tests on over 100 crystals, our DFT code's and VASP's mean charges of an element differed by 0.01 e in the median, and by about 0.3 e at most, in perchlorates, where our DFT code's match a calculation with all the electrons."}, "notes": ["A Bader charge is not an oxidation state: in a salt it's usually smaller, and in an alloy it also counts how the atoms share the space.", "Our own script averages the atoms' charges, and gives any maximum of the density on a bond between two like atoms of a non-metal or metalloid to those atoms.", "Electrons between the atoms, as in an electride, count as an atom's unless the density has a maximum there."], "structure": {"cell": {"a": 6.362}, "sites": [["Sc", "4a", 0, 0, 0], ["Cu", "8c", 0.25, 0.25, 0.25], ["In", "4b", 0.5, 0.5, 0.5]], "relaxed_in": "r²SCAN", "starting_structure": "a measured one from the Crystallography Open Database"}, "values": {"mean_charges_e": {"Sc": 1.51, "Cu": -0.66, "In": -0.18}, "mean_basin_volumes_Å3": {"Sc": 11.0, "Cu": 16.6, "In": 20.1}}, "ground_state": {"method": "r²SCAN", "program": "our DFT code", "energy_above_hull_meV_per_atom": 9, "magnetic_order": "none"}, "run_times": {"this_property": ["Our DFT code, r²SCAN single point with Bader charges (4 atoms, 15×15×15 k-mesh): 10 s on 4 vCPUs (AMD EPYC)."]}}